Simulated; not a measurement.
{"formula": "FeV2O4", "space_group": "Fd-3m", "property": "relaxed structure and ground state", "method": {"name": "vdW-DF3-opt2", "program": "VASP 6.6.1", "in_general": "The crystal is relaxed with density functional theory in VASP, a plane-wave PAW code, using vdW-DF3-opt2, a nonlocal van der Waals functional, with spin. DFT starts from a learned potential's guess (PET-MAD or PET-OMat) where that lies near the starting structure, and from the starting structure too where the guess goes far. A few collinear magnetic orders are tried wherever a moment survives, and the relaxation keeps the starting symmetry unless such an order lowers it. All this is at 0 K, for perfectly ordered crystals, without zero-point energy, spin–orbit coupling or a Hubbard U. VASP gives the energies, forces and stresses, and our own optimiser moves the atoms and the cell, with the stress corrected for the finite cutoff.", "caveats": ["This functional's exchange is a GGA's, which makes a magnetic insulator's gap far too narrow, or closes it. In our test rev-vdW-DF2 gave NiCl₂ 1.0 eV, where HSE06 gave 4.2.", "The ground state's runs didn't search the filling of the open d or f shell, so a state of lower energy, perhaps with a gap, may have been missed."]}, "notes": ["This functional's exchange is a GGA's, which makes a magnetic insulator's gap far too narrow, or closes it. In our test rev-vdW-DF2 gave NiCl₂ 1.0 eV, where HSE06 gave 4.2."], "structure": {"origin_choice": 2, "cell": {"a": 8.344}, "sites": [["Fe", "8a", 0.125, 0.125, 0.125], ["V", "16d", 0.5, 0.5, 0.5], ["O", "32e", 0.2587, 0.2587, 0.2587]], "relaxed_in": "vdW-DF3-opt2", "starting_structure": "a measured one from the Crystallography Open Database", "before_relaxation": {"space_group": "Fd-3m", "origin_choice": 2, "cell": {"a": 8.453}, "sites": [["Fe", "8a", 0.125, 0.125, 0.125], ["V", "16d", 0.5, 0.5, 0.5], ["O", "32e", 0.261, 0.261, 0.261]]}}, "values": {"volume_Å3_per_atom": 10.38, "density_g_per_cm3": 5.07, "formation_energy_eV_per_atom": -2.094, "band_gap_eV": 0.0, "magnetic_order": "ferrimagnetic", "net_spin_moment_μB_per_formula_unit": 0.01, "largest_atomic_spin_moment_μB": 3.05}, "measured": ["Measured at an unlisted temperature: a = 8.453 Å (Reuter et al., Zeitschrift für anorganische und allgemeine Chemie, 1969; COD 9012329). The relaxed volume is 3.8% smaller. In the measured cell, the relaxed fractional coordinates put every atom within 0.04 Å of its measured place."], "notes_on_the_results": {"notes": ["Relaxed FeV₂O₄: space group Fd-3m, 14 atoms in the primitive cell, 10.38 Å³ per atom, 5.07 g/cm³", "Neighbours: Fe has 4 O at 1.93 Å [FeO₄ tetrahedron]. V has 6 O at 2.02 Å [VO₆ octahedron, angles 86 to 94°]. O has 1 Fe at 1.93 Å and 3 V at 2.02 Å. The shortest V–V distance is 2.95 Å, Fe–V 3.46 Å and Fe–Fe 3.61 Å.", "Formation energy: −2.094 eV per atom, from ferromagnetic bcc Fe (space group Im-3m), bcc V (space group Im-3m) and O₂ molecules.", "Magnetism: ferrimagnetic, with a net moment of 0.01 μB per formula unit (μ₀M = 0.001 T). Spins are parallel out to 2.95 Å, and opposed in all of the Fe–V pairs at 3.46 Å and in none of the Fe–Fe pairs at 3.61 Å. The moments within atomic spheres, whose radii are about 0.4 of each atom's shortest bond and so grow with it, are Fe 3.05, V −1.45, O 0.07 μB.", "This is the lowest state found from 20 collinear starts. On the structure relaxed from parallel spins, rougher runs with fewer k-points give the states these energies in meV per Fe or V atom, by the share of pairs that are opposed: parallel, 0; half of V–V at 2.96 Å, 3/4 of Fe–V at 3.47 Å and none of Fe–Fe at 3.62 Å, +16.2; 2/3 of V–V at 2.96 Å, half of Fe–V at 3.47 Å and all of Fe–Fe at 3.62 Å, +36. The order that ends lowest has none of V–V at 2.96 Å, all of Fe–V at 3.47 Å and none of Fe–Fe at 3.62 Å opposed. The list leaves out further states, from +47 up.", "Band gap (vdW-DF3-opt2): none, so it is a metal. The density of states at the Fermi level, averaged over about 0.1 eV, is 0.97 per eV per atom. Its spin polarisation is 96%, in favour of the spin of the negative moments. It is on the verge of being a half-metal, and isn't counted as one: the spin of the positive moments has a gap of 1.41 eV, with the Fermi level within 0.05 eV of its upper edge."]}, "run_times": {"this_calculation": ["VASP, vdW-DF3-opt2 single point, 28 runs (14 atoms): from 44 s (5×5×5 k-mesh, light settings) to 6.6 min (7×7×7 k-mesh, spin-polarised) on 16 vCPUs, summing to 72 min.", "VASP, vdW-DF3-opt2 single point, 3 runs (28 atoms, 64 k-points, spin-polarised, light settings): 4.3 to 6.2 min each on 32 vCPUs, summing to 16 min.", "The learned potential PET-OMat, finite-difference Hessian to precondition DFT's relaxation, 4 runs (14 atoms): 8 to 9 s each on 4 vCPUs (Intel Xeon), summing to 35 s.", "VASP, vdW-DF3-opt2 relaxation, 4 runs (14 atoms, spin-polarised): from 8.7 min (7×7×7 k-mesh, 4 steps) to 24 min (5×5×5 k-mesh, 7 steps) on 16 vCPUs, summing to 54 min.", "VASP, vdW-DF3-opt2 single point with band energies (14 atoms, 7×7×7 k-mesh, bands at 49 k-points, spin-polarised): 7.0 min on 16 vCPUs (Intel Xeon).", "Together these used 44 vCPU-hours."]}}